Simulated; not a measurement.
{"formula": "Na6CaCl8", "space_group": "Fm-3m", "property": "elastic stiffness", "method": {"name": "r²SCAN, from the stresses under strains of about 1% with the atoms relaxed, at 0 K", "program": "dft", "known_error": "In our tests of r²SCAN on semiconductors and insulators without moments, the bulk modulus was typically 6% from the measured one (167 crystals), and the shear modulus 4%, mostly too high (57)."}, "notes": ["The constants are the independent ones, in Voigt's notation.", "The first three moduli are a polycrystal's, as Hill's means of Reuss's and Voigt's bounds, and they give the sound speeds and the Debye temperature. The hydrostatic bulk modulus is a single crystal's, in the limit of zero pressure. The minimum conductivity is Cahill's estimate of what vibrations alone would carry in the same solid fully disordered, at high temperature, and isn't the crystal's.", "An elastically stable crystal can still have unstable vibrations.", "The remaining notes are on the crystal's structure and ground state.", "The gap of a halide in r²SCAN is typically 25 to 35% too narrow, by our tests."], "structure": {"cell": {"a": 11.278}, "sites": [["Na", "24d", 0, 0.25, 0.25], ["Ca", "4a", 0, 0, 0], ["Cl", "8c", 0.25, 0.25, 0.25], ["Cl", "24e", 0.2408, 0, 0]], "relaxed_in": "r²SCAN", "starting_structure": "a calculated one from the Alexandria database"}, "values": {"bulk_modulus_GPa": 22.2, "shear_modulus_GPa": 14.1, "young_modulus_GPa": 34.9, "poisson_ratio": 0.24, "elastically_stable": true, "elastic_constants_GPa": {"C11": 45.7, "C12": 10.4, "C44": 12.1}, "density_g_per_cm3": 2.14, "hydrostatic_bulk_modulus_GPa": 22.2, "bulk_modulus_bounds_GPa": [22.2, 22.2], "shear_modulus_bounds_GPa": [13.8, 14.3], "universal_anisotropy_index": 0.17, "bulk_over_shear_modulus": 1.58, "young_moduli_along_x_y_z_GPa": [41.8, 41.8, 41.8], "linear_compressibilities_along_x_y_z_per_TPa": [15.0, 15.0, 15.0], "longitudinal_sound_speed_km_per_s": 4.38, "transverse_sound_speed_km_per_s": 2.57, "mean_sound_speed_km_per_s": 2.85, "debye_temperature_K": 294, "minimum_lattice_thermal_conductivity_W_per_m_K": 0.64}, "ground_state": {"method": "r²SCAN", "program": "dft", "energy_above_hull_meV_per_atom": 5, "magnetic_order": "none"}, "run_times": {"this_property": ["r²SCAN relaxation in a fixed cell for the elastic constants, 2 runs (15 atoms, 4×4×4 k-mesh, 3 steps): 9 to 28 s each on 16 vCPUs (Intel Xeon).", "r²SCAN relaxation in a fixed cell for the elastic constants (15 atoms, 4×4×4 k-mesh, 1 step): 9 s on 4 vCPUs (Intel Xeon).", "Together these used 10 vCPU-minutes."]}}